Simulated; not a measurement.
{"formula": "TaOI2", "space_group": "C2/m", "property": "point defect", "of": {"defect": "I vacancy", "site": ["I", "4i", 0.1263, 0, 0.0679]}, "method": {"name": "r²SCAN+rVV10 supercell at one k-point, searched from several starting structures in PBEsol, corrected for its size, and set against HSE06's band edges", "program": "VASP 6.6.1, with our DFT code for the band edges and the permittivity, and pydefect 0.10.1 for the correction", "known_error": "Seven anion vacancies' levels were 0.6 eV from measured ones on average; formation energies were 0.5 eV off for Schottky and Frenkel pairs, nearly all in halides, and a like calculation of neutral oxygen vacancies was 0.8 eV off."}, "notes": ["Charges from +3 to −1 were calculated, in a supercell of 48 atoms whose images lie 10.9 Å apart. There, at one mean-value k-point, away from Γ, VASP relaxed twelve defect structures with PBEsol, and then, with r²SCAN+rVV10, the best at each charge that the defect held. A relaxation stops, often at its first step in the second functional, once it is predicted to gain under 4 meV more in the first or 8 meV in the second, and that gain is counted. One that runs out of steps may have up to 50 meV left. The size correction (after Kumagai and Oba) uses a static permittivity of 6 to 43 by axis. Of two sites it is on the one that is lowest at a charge of +1, by 0.63 eV in PBEsol. Its other charges were started only there, and on another site its levels may differ.", "The remaining notes are on the crystal's structure and ground state.", "The gap of a halide in r²SCAN+rVV10 is typically 25 to 35% too narrow, by our tests."], "caution": "Some of these results are doubtful; see the notes after them.", "values": {"host_band_gap_eV": 1.68, "stable_charges": [1, 0], "further_charges_may_be_stable": true, "transition_levels": [{"charges": "+1/0", "above_valence_band_eV": null, "below_conduction_band_eV": null}], "formation_energy_with_fermi_level_at_valence_band_top_eV": {"+1": 0.36, "0": null}, "formation_energy_with_fermi_level_in_mid_gap_eV": 1.2, "growth_for_these_energies": {"chemical_potentials_from_elements_at_0_K_eV": {"I": -0.68}, "in_equilibrium_with": ["solid Ta₃I₇ from the Materials Project", "solid Ta₂O₅ (structure by analogy)"]}}, "structure": {"cell": {"a": 15.443, "b": 3.864, "c": 7.461, "beta": 105.29}, "sites": [["Ta", "4i", 0.0004, 0, 0.2945], ["O", "4i", 0.5007, 0, 0.2874], ["I", "4i", 0.1263, 0, 0.0679], ["I", "4i", 0.1547, 0, 0.5863]], "relaxed_in": "r²SCAN+rVV10", "starting_structure": "a measured one from the Crystallography Open Database"}, "ground_state": {"method": "r²SCAN+rVV10", "program": "our DFT code", "energy_above_hull_meV_per_atom": 0, "magnetic_order": "none"}, "notes_on_the_results": {"notes": ["Aligned by the mean electrostatic potential, HSE06's valence-band top lies 0.36 eV below r²SCAN+rVV10's, and its conduction-band bottom 0.20 eV above r²SCAN+rVV10's, whose gap is 1.12 eV with the supercell's settings. These values leave out spin–orbit coupling, which narrows the ground state's gap by 0.04 eV. Unless it is said below, a deep level stays put while those edges move, so its depth changes by that edge's shift.", "The level (+1/0) isn't settled: at a charge of 0, its electron might trap itself in so polar a crystal, and no distortion that would trap it was calculated. It isn't known whether the defect can turn negative.", "At a charge of +1, its 2 nearest Ta (at first 2.89 Å away) move about 0.2 Å outwards, and its 4 nearest O (at first 3.44 Å away) move about 0.1 Å inwards. At a charge of +3, its 2 nearest Ta (at first 2.89 Å away) move about 0.15 Å outwards, and its 4 nearest O (at first 3.44 Å away) move about 0.15 Å inwards.", "By these energies the crystal can't form from I₂ and O₂ at 1000 K and 1 bar (−1.06 eV for I and −1.10 eV for O), so the growth that needs the least of those gases is taken, whether or not it is the best.", "Not every starting structure settled in the search for a distortion that traps an electron at a charge of +3, so a lower state at a charge of +2 may have been missed.", "These further numbers aren't settled. At a charge of +2 the search for a trapped electron found one that is bound by 0.40 eV, but its level reached the gap's other edge, where this method can't follow it. The distortion that traps the electron costs 0.95 eV, so that its light would peak at 0.33 eV. With a calculated band mass of 0.82 free-electron masses, a hydrogen-like model would bind the electron at a charge of +2 by roughly 0.45 eV, though it doesn't hold for so tight an orbit. With a calculated band mass of 0.82 free-electron masses, a hydrogen-like model would bind the electron at a charge of 0 by roughly 0.049 eV.", "At a charge of +3, but for the move of the valence-band top to HSE06's, holes are bound hardly more deeply than in the perfect crystal, if at all, and may lie on the host. So that charge isn't counted. A separate search, for the crystal's doping limits, found this defect lower, with a formation energy at the valence-band top of −0.83 eV at a charge of +4, though perhaps on another site. So a stable charge or a level may be missing or wrong here. Whether a charge more positive than +1 is stable isn't known, since that turns on an energy that this method can't give.", "These numbers aren't settled, and are only for information. With the Fermi level at the valence-band top, the formation energy came out at −0.33 eV at a charge of +3 and 1.99 eV or less at 0. A bound isn't a run's energy, but that of the next charge with a weakly bound carrier added. Counted from the valence-band top, the runs put the level (+3/+1) at 0.34 eV."]}, "run_times": {"this_property": ["Our DFT code, r²SCAN single point (8 atoms, 48 k-points): 9 s on 4 vCPUs (Intel Xeon Platinum 8375C).", "Our DFT code, r²SCAN single point (8 atoms, 200 k-points): 3 s on one H100 GPU.", "Our DFT code, r²SCAN single point with band energies, 4 runs (8 atoms): from 5 s (48 k-points, bands at 10 k-points) to 16 s (48 k-points, bands at 109 k-points) on 4 vCPUs, summing to 38 s.", "Our DFT code, HSE06 single point with band energies (8 atoms, 80 k-points, bands at 4 k-points): 2.5 min on 16 vCPUs (AMD EPYC).", "Our DFT code, r²SCAN DFPT Γ-point phonons, permittivity and Born charges with their ground state (8 atoms, 120 k-points, further k-points of its own for the field's response): 5 s on one H100 GPU.", "pydefect, finite-size charge corrections, 19 runs: 2 to 4 s each on 4 vCPUs, summing to 48 s.", "Its runs, timed or not, include those on the perfect crystal, and any on an element, but not those behind its hull of competing phases."]}}